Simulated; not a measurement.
{"formula": "Na2CuCrF7", "space_group": "Pnma", "property": "surface energy and band edges", "of": {"face": "(1 0 1)", "terminations": ["F, with 2 F at 0.95 Å beneath it as cut", "2 F, with F at 0.19 Å, 3 F at 0.37 Å, F at 0.56 Å, NaCr at 1.07 Å, 4 Na at 1.24 Å, NaCr at 1.41 Å, F at 1.92 Å, 3 F at 2.10 Å, F at 2.28 Å, 2 F at 2.48 Å, F at 2.66 Å and 4 F at 3.65 Å beneath it as cut"]}, "method": {"name": "r²SCAN+U (U = 1 eV on Cr) on a slab", "program": "dft"}, "notes": ["The cut parts a slightly buckled plane of atoms, and a face that ends in the whole plane can have very different values.", "The cut breaks 12.2 Na–F (2.22 to 3.07 Å), 4.5 Cu–F (1.91 to 2.19 Å) and 1.1 Cr–F (1.93 Å) bonds per nm², for the two new faces together.", "The slab's two sides differ, so its energy and stress are their means, and any pair of numbers is in the order of the terminations.", "With a U, the d or f electrons at a face may have several states, and no other was sought.", "The slab is bare and stoichiometric. A learned potential (PET-OMat) chose its cut.", "The remaining notes are on the crystal's structure and ground state.", "r²SCAN+U can choose the wrong magnetic order, or give one to a crystal that really has none."], "caution": "Some of these results are doubtful; see the notes after them.", "values": {"mean_surface_energy_J_per_m2": null, "ionisation_energy_eV": null, "electron_affinity_eV": null}, "structure": {"cell": {"a": 10.31, "b": 7.033, "c": 7.535}, "sites": [["Na", "4a", 0, 0, 0], ["Na", "4c", 0.2509, 0.25, 0.2814], ["Cu", "4b", 0, 0, 0.5], ["Cr", "4c", 0.2391, 0.25, 0.7874], ["F", "4c", 0.0035, 0.25, 0.4058], ["F", "4c", 0.1552, 0.25, 0.0167], ["F", "4c", 0.3278, 0.25, 0.5608], ["F", "8d", 0.1223, 0.0494, 0.7333], ["F", "8d", 0.1469, 0.5453, 0.3506]], "relaxed_in": "r²SCAN+U (U = 1 eV on Cr)", "starting_structure": "a calculated one from the Materials Project", "slab": {"atoms": 264, "thickness_A": 18.3, "surface_cell": {"a": 14.07, "b": 14.58, "gamma": 61.1}}}, "ground_state": {"method": "r²SCAN+U", "program": "dft", "energy_above_hull_meV_per_atom": 8, "magnetic_order": "antiferromagnetic"}, "notes_on_the_results": {"notes": ["As cut, the slab has an electric field inside, from a polar cut or from charge that passes between its sides, and it wasn't relaxed. Another termination of this face needn't have one. Such a field tilts a slab's levels, and makes its energy depend on its thickness. So its figures are unreliable, and none is given as a value.", "The remaining notes are on the crystal's structure and ground state.", "In its magnetic order, a distortion shifts atoms by up to 0.02 Å, which is averaged out in the structure that is given.", "The crystal has moments on Cu, which has no U, and in our tests on such compounds the gap in r²SCAN+U was typically a third of HSE06's."], "on_the_method": {"known_error": "None applies, since it gives no value."}}, "run_times": {"this_property": ["The learned potential PET-OMat, first guess at the structure, which DFT may not use (88 atoms): 21 s on 4 vCPUs (AMD EPYC).", "The learned potential PET-OMat, screening and relaxations of candidate slabs, 7 runs: from 12 s (at most 96 atoms) to 16 min (at most 200 atoms, 5 faces) on 16 vCPUs (AMD EPYC), summing to 48 min.", "r²SCAN+U relaxation in a fixed cell, 7 runs (spin-polarised, cell with vacuum): from 3.1 min (88 atoms, 4 k-points, 10 steps) to 36 min (176 atoms, 9 k-points, 6 steps) on 16 vCPUs, summing to 1.8 h.", "r²SCAN+U relaxation in a fixed cell, 5 runs (264 atoms, spin-polarised, cell with vacuum): from 26 min (4 k-points, 7 steps) to 35 min (6 k-points, 6 steps) on 32 vCPUs (Intel Xeon), summing to 2.6 h.", "r²SCAN+U single point, 27 runs (spin-polarised): from 44 s (88 atoms, 4 k-points, cell with vacuum) to 39 min (264 atoms, 6 k-points, cell with vacuum) on 16 vCPUs, summing to 5.2 h.", "r²SCAN+U single point, 3 runs (spin-polarised, cell with vacuum): from 24 min (176 atoms, 36 k-points) to 43 min (264 atoms, 16 k-points) on 32 vCPUs (Intel Xeon), summing to 1.7 h.", "r²SCAN+U single point with band energies, 2 runs (264 atoms, 6 k-points, bands at 14 k-points, spin-polarised, cell with vacuum): 30 to 51 min each on 32 vCPUs (Intel Xeon).", "r²SCAN+U single point with band energies, 6 runs (spin-polarised): from 20 s (88 atoms, 4 k-points, bands at 1 k-point) to 62 min (264 atoms, 4 k-points, bands at 14 k-points, cell with vacuum) on 16 vCPUs, summing to 3.1 h.", "HSE06 single point with band energies (88 atoms, 4 k-points, bands at 2 k-points, spin-polarised): 1.8 min on 32 vCPUs (AMD EPYC).", "HSE06 single point, out of memory, 4 runs (176 atoms, 4 k-points, spin-polarised, cell with vacuum): 67 s to 3.9 min each on 16 vCPUs, summing to 11 min.", "HSE06 single point (88 atoms, 4 k-points, spin-polarised, cell with vacuum): 22 min on 16 vCPUs (Intel Xeon).", "Together these used 363 vCPU-hours.", "These runs were for 9 cuts of its faces together."]}}